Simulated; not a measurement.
{"property": "adsorption energy", "adsorbate": "N", "adsorbate_name": "nitrogen atom", "adsorbate_formula": "N", "surface": "θ-TaN(0001), with a full layer of NH in the places of the next N", "series": ["Adsorption of single atoms on θ-TaN(0001), with a full layer of NH in the places of the next N, changing the element", "Adsorption of NHx on θ-TaN(0001), with a full layer of NH in the places of the next N, changing the number of H", "Adsorption of N on NHx-ended nitrides, changing the nitride"], "definition": "The energy of the slab with one adsorbate, less those of the relaxed clean slab and the free adsorbate, so that a negative one means binding. It has no zero-point, thermal or spin–orbit term.", "method": "Plane-wave PAW DFT, with a dipole correction and Gaussian smearing of 0.2 eV, extrapolated to none. r²SCAN+rVV10 relaxed the slabs at a cutoff of 570 eV with a shifted 2×2 mesh, and their energies are single points with a shifted 3×3 mesh. rev-vdW-DF2, vdW-DF2 and RPBE each relaxed the lowest structure and its references again, with no search of its own (so a looser form may be lower in it) and with the slab scaled to its own lattice, at 510 eV (570 for vdW-DF2). The free adsorbate is in a box, at Γ with 0.01 eV of smearing. The DFT code's cutoffs are the middle of a smooth edge, and its single points have its search for lower electronic states. The slab's runs have no spin, and that with the adsorbate was tested for a magnetic state.", "slab": "The slab was cut from the bulk crystal, with 7 atomic layers, and Ta outermost on both sides. The lowest 3 are held at the bulk's places. Its cell has 48 Ta, 48 N and 12 H, and one adsorbate on one side, which is 1.12 per nm².", "search": "The learned potential PET-MAD with D3 and another learned potential proposed poses from 128 starts and 8 further moves. DFT took a few steps in 6 trials, and went on to relax 2. The search didn't look for reactions with the surface or for sites beneath it, which may lie lower. Starts were put in contact, so a barrier may lie between the gas and a structure here.", "known_errors": "This sort of face wasn't checked against measurements. On others r²SCAN+rVV10 mostly bound small adsorbates too strongly, with mean errors of 23% for atoms, radicals and CO on bare metals, 31% for other molecules there and 41% on bare conducting compounds. Against the RPA on its own structures, on Cu, Ru, Mo and TiN, r²SCAN+rVV10 bound molecules more strongly by 0.42 eV on average (44%, in 38 cases), and atoms and radicals by 0.45 eV (12%, in 17). rev-vdW-DF2 did so by 21% and 13%. In 70 random cases, two searches that were at least as thorough as this one differed by over 0.05 eV in five (by up to 1.2 eV, or about 50%), and in a sixth only one of them found a minimum with the molecule whole. So a lower structure is missed in a few per cent or more. In 25 cases, 1.3 to 2 times the area moved the energy by 0.02 eV on average (1%), and 0.19 at most. On ten metallic faces two more held layers moved CO's and O's energies by 0.06 eV on average (2%), and by 0.13 at most.", "notes": ["θ-TaN has the structure of WC, and isn't the usual hexagonal phase, ε. Barrier films are mostly cubic or amorphous. The full, ordered layer is an idealised ending."], "adsorption_energy_eV": {"r²SCAN+rVV10": -3.42, "rev-vdW-DF2": -3.83, "vdW-DF2": -3.43, "RPBE": -3.38}, "the_same_from_half_of_N2_eV": {"r²SCAN+rVV10": 1.37, "rev-vdW-DF2": 1.33, "vdW-DF2": 1.69, "RPBE": 1.69}, "in_r²SCAN+rVV10": {"geometry": {"about": "A bond here is a distance within 0.4 Å of the sum of two covalent radii, or 0.3 Å with H.", "binding": "It is bonded to 1 N and 3 Ta of the surface. Within the slab 2 Ta–N bonds opened.", "bonds_to_the_surface": {"adsorbate N to surface Ta (which had 6 N among its neighbours)": {"ang": [2.09, 2.09, 2.16], "bond_index_ICOBI": [0.61, 0.59, 0.43]}, "adsorbate N to surface N (which had bonds to 1 H and 3 Ta)": {"ang": [1.31], "bond_index_ICOBI": [1.35]}}, "height_of_its_lowest_N_over_the_outermost_N_ang": -0.05, "largest_move_in_the_slab_but_for_H_ang": {"N": 1.28}, "shortest_distance_to_its_periodic_images_ang": 10.15}, "parts_of_the_energy_eV": {"straining_the_slab": 4.34, "joining_the_two_in_those_shapes": -7.76}, "rVV10's_term_within_the_whole_eV": -0.12, "bader_charges_e": {"net_on_the_adsorbate's_atoms": -0.89, "at_its_closest_bonds_before_and_after": {"surface Ta (which had 6 N among its neighbours)": [1.88, 1.81], "surface N (which had bonds to 1 H and 3 Ta)": [-1.43, -0.51]}}, "work_function_clean_and_covered_eV": [2.97, 3.24], "d_band_centre_of_the_clean_site_from_the_fermi_level_eV": {"Ta": 2.13}, "moments_muB": {"free_adsorbate": 3.0, "clean_slab": 0.0, "slab_with_the_adsorbate": 0.0, "of_which_on_the_adsorbate_by_hirshfeld": 0.0}, "vibrations": {"about": "Harmonic and unscaled. The slab is fixed but for atoms bonded to the adsorbate (unless 6.5 or more times as heavy as their partner), so some modes are partly the slab's. The zero-point change is with all of it fixed. The adsorbed list has only modes with over 12% of their kinetic energy on the adsorbate. Modes against the surface are rough, and those under 100 cm⁻¹ aren't listed.", "adsorbed_per_cm": [1267], "change_of_zero_point_energy_on_adsorption_eV": 0.13}, "other_relaxed_structures": [{"binding": "It is bonded to 1 N and 2 Ta of the surface, in a hollow with an atom of the next layer beneath it. Within the slab 1 Ta–N bond opened.", "closest_bonds": ["adsorbate N to surface Ta (which had 6 N among its neighbours), 2.10 Å", "adsorbate N to surface N (which had bonds to 1 H and 3 Ta), 1.28 Å"], "energy_from_the_same_zero_eV": -2.54}], "structure": {"about": "In Å, from the slab's nearest atom, with z along the outward normal.", "cell_ang": [[10.15, 0.0, 0.0], [-5.075, 8.79, 0.0], [0.0, 0.0, 28.0]], "adsorbate": ["N -0.78 -0.04 -1.05"], "nearest_atoms_of_the_slab": ["N 0.00 0.00 0.00", "H 0.09 -0.97 0.33", "Ta -1.53 -1.51 -2.33", "Ta -1.52 1.44 -2.34", "Ta 1.02 -0.03 -2.24", "N -0.67 -0.03 -3.80", "N -3.22 -1.51 -1.10", "N -3.21 1.44 -1.10", "N -0.67 -2.96 -1.08", "N -0.67 2.89 -1.09", "H -3.18 1.45 -0.09", "H -3.20 -1.50 -0.08", "H -0.65 2.86 -0.08", "N 1.92 -1.56 -1.08", "N 1.92 1.50 -1.10", "H -0.70 -3.03 -0.07", "H 1.84 1.47 -0.09", "H 2.01 -1.56 -0.08", "Ta -4.04 -0.03 -2.33", "Ta 1.01 -2.96 -2.32", "Ta 1.01 2.90 -2.33"]}}, "as_the_other_functionals_relaxed_it": {"rev-vdW-DF2": {"lattice_longer_by_percent": 0.3, "bond_from_its_N_to_Ta_ang": 2.09}, "vdW-DF2": {"lattice_longer_by_percent": 2.7, "bond_from_its_N_to_Ta_ang": 2.13}, "RPBE": {"lattice_longer_by_percent": 1.2, "bond_from_its_N_to_Ta_ang": 2.11}}, "orbital_levels_from_the_vacuum_eV": {"about": "An empty level within 1.2 eV of the vacuum is left out.", "r²SCAN+rVV10": {"free_adsorbate": {"highest_filled": -8.85, "lowest_empty": -3.11}}}, "runs_below": "They are those on the slab with its adsorbate, and any that ran out of memory. The references' had like inputs, and are left out with their warnings. The first steps were stopped after six on purpose, which the DFT code can call a failure.", "run_times": ["relaxations with a learned potential, and not DFT (109 atoms): 2 s on one shared H100.", "search for poses with the learned potential PET-MAD-S 1.6.0 and D3 (109 atoms): 331 s on 16 vCPUs (Intel Xeon).", "r²SCAN+rVV10 first steps from several poses in the DFT code, 2 runs (109 atoms): 2,428 to 3,040 s each on 8 vCPUs (AMD EPYC).", "r²SCAN+rVV10 relaxation (109 atoms): 305 s on 8 vCPUs (AMD EPYC).", "r²SCAN+rVV10 forces at displaced structures, for vibrations, in the DFT code (109 atoms): 1,629 s on 8 vCPUs (AMD EPYC).", "r²SCAN+rVV10 single point (109 atoms): 13,643 s on 16 vCPUs (AMD EPYC).", "r²SCAN+rVV10 single point (109 atoms): 801 s on 8 vCPUs (AMD EPYC).", "run in the DFT code that needed more memory: 1,082 s on 8 vCPUs (AMD EPYC).", "rev-vdW-DF2 relaxation (109 atoms): 200 s on 8 vCPUs (AMD EPYC).", "rev-vdW-DF2 single point (109 atoms): 119 s on 8 vCPUs (AMD EPYC).", "vdW-DF2 relaxation (109 atoms): 228 s on 8 vCPUs (AMD EPYC).", "vdW-DF2 single point (109 atoms): 207 s on 8 vCPUs (AMD EPYC).", "RPBE relaxation (109 atoms): 140 s on 8 vCPUs (AMD EPYC).", "RPBE single point (109 atoms): 149 s on 8 vCPUs (AMD EPYC)."]}